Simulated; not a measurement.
{"formula": "C18H18Br2N2", "space_group": "P2_1/c", "property": "point defect", "of": {"defect": "Si on N's site"}, "method": {"name": "r²SCAN+rVV10 supercell at one k-point, searched from several starting structures in PBEsol, corrected for its size, and set against HSE06's band edges", "program": "VASP 6.6.1, with our DFT code for the band edges and the permittivity, and pydefect 0.10.1 for the correction", "known_error": "Twenty-four acceptors' levels were 0.26 eV from measured ones on average, and mostly too deep; formation energies were 0.5 eV off for Schottky and Frenkel pairs, nearly all in halides, and a like calculation of neutral oxygen vacancies was 0.8 eV off."}, "notes": ["Charges from +3 to −1 were calculated, in a supercell of 160 atoms whose images lie 12.4 Å apart. There, at one mean-value k-point, away from Γ, VASP relaxed 15 defect structures with PBEsol, and then, with r²SCAN+rVV10, the best at each charge that the defect held. A relaxation stops, often at its first step in the second functional, once it is predicted to gain under 4 meV more in the first or 8 meV in the second, and that gain is counted. One that runs out of steps may have up to 50 meV left. The size correction (after Kumagai and Oba) uses a static permittivity taken as 2.7 to 4.0 by axis. In our DFT code's perturbation theory with r²SCAN a polar vibration is too near zero in frequency to fix the permittivity, and that vibration is taken as real and very soft.", "Only the nearest neighbours are listed, so longer bonds may be left out.", "The remaining notes are on the crystal's structure and ground state.", "In a crystal of molecules, the gap in r²SCAN+rVV10 was typically 35 to 45% narrower than by G₀W₀ in our tests."], "caution": "Some of these results are doubtful; see the notes after them.", "values": {"stable_charges": null, "transition_levels": null, "formation_energy_with_fermi_level_at_valence_band_top_eV": null, "formation_energy_with_fermi_level_in_mid_gap_eV": null}, "structure": {"cell": {"a": 11.136, "b": 9.302, "c": 8.221, "beta": 98.41}, "sites": [["C", "4e", 0.0049, 0.1863, 0.4483], ["C", "4e", 0.0099, 0.0305, 0.2155], ["C", "4e", 0.0559, 0.6169, 0.1899], ["C", "4e", 0.1301, 0.1745, 0.4892], ["C", "4e", 0.1346, 0.0169, 0.2541], ["C", "4e", 0.1866, 0.638, 0.2363], ["C", "4e", 0.193, 0.0906, 0.3905], ["C", "4e", 0.3699, 0.6312, 0.4157], ["C", "4e", 0.433, 0.0105, 0.9675], ["H", "4e", 0.039, 0.0264, 0.8885], ["H", "4e", 0.0463, 0.7514, 0.9766], ["H", "4e", 0.1853, 0.5474, 0.6776], ["H", "4e", 0.1775, 0.2293, 0.596], ["H", "4e", 0.2353, 0.6827, 0.1406], ["H", "4e", 0.3879, 0.7073, 0.5184], ["H", "4e", 0.3868, 0.0607, 0.0617], ["H", "4e", 0.4076, 0.6782, 0.311], ["H", "4e", 0.4224, 0.0838, 0.862], ["N", "4e", 0.2401, 0.6097, 0.3803], ["Br", "4e", 0.3646, 0.0757, 0.4434]], "relaxed_in": "r²SCAN+rVV10", "starting_structure": "a measured one from the Crystallography Open Database"}, "ground_state": {"method": "r²SCAN+rVV10", "program": "our DFT code", "energy_above_hull_meV_per_atom": 255, "magnetic_order": "none"}, "notes_on_the_results": {"notes": ["The band edges are HSE06's, by our DFT code, 4.2 eV apart. Aligned by the mean electrostatic potential, HSE06's valence-band top lies 0.36 eV below r²SCAN+rVV10's, and its conduction-band bottom 0.41 eV above r²SCAN+rVV10's, whose gap is 3.38 eV with the supercell's settings. Unless it is said below, a deep level stays put while those edges move, so its depth changes by that edge's shift.", "The defect's levels aren't settled, since at a charge of +3 the whole cell rearranged.", "The study goes on without counting those runs of the defect, so none of the numbers below is settled. That leaves no calculated state at a charge of +3, though one there may be stable. It may lie far lower, so any formation energy below may be far too high, and any charge beyond those that were calculated is a guess. As the Fermi level rises through the gap, the defect's charge goes from +1 to 0, then −1. (+1/0) lies 1.59 eV above the valence-band top and 2.57 eV below the conduction-band bottom. (0/−1) lies 3.03 eV above the valence-band top and 1.12 eV below the conduction-band bottom.", "At a charge of −1, it has 2 C at 1.77 to 1.91 Å, where N had 2 C at 1.27 to 1.45 Å. At a charge of 0, with one unpaired electron and 62% of the atoms' spin on one Si, it has 2 C at 1.73 to 1.87 Å, where N had 2 C at 1.27 to 1.45 Å. At a charge of +1, it has 1 H at 1.48 Å and 1 C at 1.72 Å, where N had 2 C at 1.27 to 1.45 Å (of which 1 C is now 1.84 Å away), and lies 0.6 Å off the site, and one H atom has moved 2.0 Å towards the defect's site.", "Formation energy, not settled: 3.16 eV with the Fermi level in mid-gap (1.57 eV at the valence-band top and 2.04 eV at the conduction-band bottom), with chemical potentials, counted from the elements at 0 K, of −1.49 eV for Si and −1.23 eV for N, in equilibrium with Br₂ gas at 1000 K and 1 bar, elemental C, solid CH₄ from the Materials Project, solid NH₄Br from the Materials Project and solid Si₃N₄ from the Materials Project. By these energies the crystal can't form from Br₂, H₂ and N₂ at 1000 K and 1 bar (−1.08 eV for Br, −0.71 eV for H and −1.03 eV for N), so, of the growths that its competing phases allow, the one that needs the least of those gases is taken, whether or not it is the best. These energies put the crystal 255 meV per atom above its competing phases of other formulas, so it is taken as level with them, which narrows the chemical potentials' range or fixes them.", "At a charge of −1 the defect can capture a hole from the valence-band top, which frees 3.03 eV. Its luminescence isn't settled, since its levels aren't, so these numbers are only for information. The atoms then move, by 3.3 amu^½ Å in mass-weighted distance, and give 0.36 eV to phonons, so the emission peaks at 2.67 eV. Of that relaxation, 0.04 eV is the correction for the cell's size, mostly for the ions' polarisation beyond it. The motion and its forces are only those within the cell. By the forces that set off that motion, the phonons' mean energy is 71 meV, and so the Huang–Rhys factor is 5.1. That makes the band 0.38 eV wide at half its height in the cold, and 0.40 eV at 300 K. The two states' parabolas cross 4.9 eV up, which is the classical barrier to capture without light. Any error in HSE06's gap passes into these energies.", "At a charge of +3 at least one starting structure didn't settle, or rearranged the whole cell, and is left out.", "These further numbers aren't settled. A state at a charge of +3 isn't counted, since the whole cell rearranged. If it is counted, then by r²SCAN+rVV10's own states, at +3, +2, +1, 0 and −1, the uncounted state at a charge of +3 misses being stable by 1.90 eV. A carrier in a wide orbital is counted from its band edge there, and moves with it from r²SCAN to HSE06. The energy of so spread a hole depends on the cell. At its one k-point, the perfect crystal's highest filled level lies 0.02 eV below the valence-band top."]}, "run_times": {"this_property": ["Our DFT code, r²SCAN single point, 2 runs (80 atoms): 9 s (12 k-points) and 15 s (54 k-points) on 16 vCPUs.", "Our DFT code, r²SCAN single point with band energies, 3 runs (80 atoms): from 21 s (12 k-points, bands at 20 k-points) to 30 s (12 k-points, bands at 51 k-points) on 16 vCPUs (Intel Xeon), summing to 74 s.", "Our DFT code, HSE06 single point with band energies (80 atoms, 8 k-points, bands at 1 k-point): 1.9 min on 32 vCPUs (Intel Xeon).", "Our DFT code, r²SCAN DFPT Γ-point phonons, permittivity and Born charges with their ground state (80 atoms, 12 k-points, further k-points of its own for the field's response): 5.4 min on 16 vCPUs (Intel Xeon).", "pydefect, finite-size charge corrections, 21 runs: 2 to 3 s each on 4 vCPUs (AMD EPYC), summing to 45 s.", "Its runs, timed or not, include those on the perfect crystal, and any on an element, but not those behind its hull of competing phases."]}}